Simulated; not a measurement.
{"formula": "MgTiIrPt", "space_group": "I-4m2", "property": "plasma frequency and Fermi velocity", "method": {"name": "r²SCAN", "program": "The DFT code and BoltzTraP2 26.3.1", "known_error": "In our tests on 28 metals, its plasma frequencies missed the measured ones by 13% in the median and were mostly too high, most of all in the magnets Fe and FeSn, at 1.7 and 2.6 times the measured."}, "notes": ["BoltzTraP2 interpolated the bands from 301 irreducible k-points. The sums over the Fermi surface are at 300 K, without spin–orbit coupling. The plasma frequency is Drude's, unscreened. All electrons are taken to have one mean free path λ, which isn't calculated. Correlations that make electrons heavier are left out."], "caution": "Some of these results are doubtful; see the notes after them.", "values": {"plasma_frequency_eV": 4.71, "rms_fermi_velocity_1e5_m_per_s": 6.94, "resistivity_times_mean_free_path_1e-16_ohm_m2": 15.6, "lowest_plasma_frequency_eV": 1.49, "highest_plasma_frequency_eV": 7.88, "resistivity_times_mean_free_path_along_best_axis_1e-16_ohm_m2": 5.62, "resistivity_times_mean_free_path_along_worst_axis_1e-16_ohm_m2": 139}, "structure": {"cell": {"a": 4.167, "c": 6.915}, "sites": [["Mg", "2a", 0, 0, 0], ["Ti", "2b", 0, 0, 0.5], ["Ir", "2c", 0, 0.5, 0.25], ["Pt", "2d", 0, 0.5, 0.75]], "relaxed_in": "r²SCAN", "starting_structure": "a calculated one from the Alexandria database"}, "ground_state": {"method": "r²SCAN", "program": "dft", "energy_above_hull_meV_per_atom": 50, "magnetic_order": "none"}, "notes_on_the_results": {"notes": ["The plasma frequency is 1.49 eV in the ab plane and 7.88 along c, with a root mean square of 4.71. On their own k-mesh, these sums have 0.26 states per eV and atom at the Fermi level.", "The resistivity times λ is 139 × 10⁻¹⁶ Ω m² in the ab plane and 5.62 along c, with a harmonic mean of 15.6.", "Its free electrons move almost only along one direction. Such a metal often opens a gap by a Peierls distortion, which needs a larger cell or less symmetry than the relaxation allows."]}, "run_times": {"this_property": ["r²SCAN single point with band energies, 3 runs (4 atoms, 800 k-points): from 15 s (bands at 126 k-points) to 19 s (bands at 320 k-points) on 4 vCPUs (AMD EPYC), summing to 53 s.", "BoltzTraP2, band interpolation and Boltzmann transport, 2 runs (4 atoms, 5 bands): 11 s (126 irreducible k-points) and 11 s (301 irreducible k-points) on 4 vCPUs (AMD EPYC).", "Together these used 5.0 vCPU-minutes."]}}